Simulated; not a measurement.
{"formula": "Ag2InAl2", "space_group": "P4/mbm", "property": "Bader charges", "method": {"name": "r²SCAN, with Bader's analysis of the density", "program": "our DFT code", "known_error": "In our tests on over 100 crystals, our DFT code's and VASP's mean charges of an element differed by 0.01 e in the median, and by about 0.3 e at most, in perchlorates, where our DFT code's match a calculation with all the electrons."}, "notes": ["A Bader charge is not an oxidation state: in a salt it's usually smaller, and in an alloy it also counts how the atoms share the space.", "Our own script averages the atoms' charges, and gives any maximum of the density on a bond between two like atoms of a non-metal or metalloid to those atoms.", "Electrons between the atoms, as in an electride, count as an atom's unless the density has a maximum there."], "structure": {"cell": {"a": 8.193, "c": 2.815}, "sites": [["Ag", "4g", 0.1728, 0.6728, 0], ["In", "2a", 0, 0, 0], ["Al", "4h", 0.3773, 0.8773, 0.5]], "relaxed_in": "r²SCAN", "starting_structure": "a calculated one from the Alexandria database"}, "values": {"mean_charges_e": {"Ag": -0.85, "In": 0.23, "Al": 0.74}, "mean_basin_volumes_Å3": {"Ag": 22.1, "In": 22.3, "Al": 14.0}}, "ground_state": {"method": "r²SCAN", "program": "our DFT code", "energy_above_hull_meV_per_atom": 111, "magnetic_order": "none"}, "run_times": {"this_property": ["Our DFT code, r²SCAN single point with Bader charges (10 atoms, 450 k-points): 34 s on 4 vCPUs (Intel Xeon)."]}}